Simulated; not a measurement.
{"formula": "Sc2GaVO6", "space_group": "R3", "property": "Bader charges", "method": {"name": "r²SCAN+U (U = 1 eV on V), with Bader's analysis of the density", "program": "our DFT code", "known_error": "In our tests on over 100 crystals, our DFT code's and VASP's mean charges of an element differed by 0.01 e in the median, and by about 0.3 e at most, in perchlorates, where our DFT code's match a calculation with all the electrons."}, "notes": ["A Bader charge is not an oxidation state: in a salt it's usually smaller, and in an alloy it also counts how the atoms share the space.", "Our own script averages the atoms' charges, and gives any maximum of the density on a bond between two like atoms of a non-metal or metalloid to those atoms.", "The remaining notes are on the crystal's structure and ground state.", "In our tests on oxides, the gap in r²SCAN with a U missed measured ones by 0.5 eV on average, and was about as often too wide as too narrow.", "r²SCAN+U can choose the wrong magnetic order, or give one to a crystal that really has none."], "structure": {"cell": {"a": 5.184, "c": 13.832}, "sites": [["Sc", "3a", 0, 0, 0], ["Sc", "3a", 0, 0, 0.4965], ["Ga", "3a", 0, 0, 0.2111], ["V", "3a", 0, 0, 0.7082], ["O", "9b", 0.0447, 0.3528, 0.2752], ["O", "9b", 0.0463, 0.6887, 0.7763]], "relaxed_in": "r²SCAN+U (U = 1 eV on V)", "starting_structure": "a calculated one from the Alexandria database"}, "values": {"mean_charges_e": {"Sc": 2.1, "Ga": 1.98, "V": 1.95, "O": -1.36}, "mean_basin_volumes_Å3": {"Sc": 8.5, "Ga": 7.2, "V": 8.0, "O": 12.5}}, "ground_state": {"method": "r²SCAN+U", "program": "our DFT code", "energy_above_hull_meV_per_atom": 52, "magnetic_order": "antiferromagnetic"}, "run_times": {"this_property": ["Our DFT code, r²SCAN+U single point with Bader charges (20 atoms, 216 k-points, spin-polarised): 85 s on 16 vCPUs (AMD EPYC)."]}}